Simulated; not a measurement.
{"formula": "Ba4PbSeBr2", "space_group": "P2/m", "property": "relaxed structure and formation energy", "method": {"name": "r²SCAN+rVV10", "program": "our DFT code"}, "notes": ["A learned potential took the relaxation's first steps, and DFT finished it. No distortion of lower symmetry was looked for, except any that an order of spins or orbitals brings, so the crystal may be unstable against one.", "The hull is built from a list of measured and predicted phases of these elements, in the same method. Most of those were relaxed by a learned potential and then loosely by DFT, which in a few left the potential's cell as it was.", "Without spin–orbit coupling, which lowers free atoms of Tl, Pb, Bi and Po, the cohesive energy is too high.", "The states at the Fermi level are averaged over about 0.1 eV.", "A label such as Ba1 counts that element's sites, in the structure's order.", "The formation energy is relative to bcc Ba, fcc Pb, trigonal Se and solid Br₂.", "Our list of phases has no other structure of this formula, so none was compared."], "values": {"formation_energy_eV_per_atom": -1.779, "energy_above_hull_meV_per_atom": 58, "cohesive_energy_eV_per_atom": 3.99, "band_gap_eV": 0.0, "states_at_fermi_level_per_eV_per_atom": 0.22, "unenhanced_sommerfeld_coefficient_mJ_per_K2_per_mol_of_atoms": 0.53, "density_g_per_cm3": 5.2, "volume_Å3_per_atom": 39.73, "magnetic_order": "none", "formation_energy_with_spin_orbit_eV_per_atom": -1.791, "band_gap_with_spin_orbit_eV": 0.0, "states_at_fermi_level_with_spin_orbit_per_eV_per_atom": 0.26, "dimensions_of_bonding": 3, "is_polar": false, "nearest_neighbours_Å": {"Ba–Se": 3.32, "Ba–Pb": 3.34, "Ba–Br": 3.45}, "neighbours": {"Ba1": "2 Se at 3.32 Å, 1 Pb at 3.34 Å and 3 Br (1 at 3.50 and 2 at 3.51 Å)", "Ba2": "1 Se at 3.34 Å, 2 Pb at 3.37 Å and 3 Br (2 at 3.45 and 1 at 3.50 Å)", "Pb": "6 Ba (2 at 3.34 and 4 at 3.37 Å) [octahedron, angles 86 to 94°]", "Se": "6 Ba (4 at 3.32 and 2 at 3.34 Å)", "Br1": "6 Ba (2 at 3.50 and 4 at 3.51 Å)", "Br2": "6 Ba (4 at 3.45 and 2 at 3.50 Å)"}, "lowest_mixture_of_other_formulas": [{"formula": "BaBr2", "space_group": "Pnma", "share_of_atoms": 0.375, "formation_energy_eV_per_atom": -2.556, "structure_is_from": "the Materials Project"}, {"formula": "Ba2Pb", "space_group": "Pnma", "share_of_atoms": 0.375, "formation_energy_eV_per_atom": -0.746, "structure_is_from": "the Materials Project"}, {"formula": "BaSe", "space_group": "Fm-3m", "share_of_atoms": 0.25, "formation_energy_eV_per_atom": -2.395, "structure_is_from": "the Materials Project"}], "energy_above_that_mixture_meV_per_atom": 58}, "structure": {"cell": {"a": 8.261, "b": 4.882, "c": 8.398, "beta": 110.2}, "sites": [["Ba", "2m", 0.2298, 0, 0.742], ["Ba", "2n", 0.2378, 0.5, 0.2495], ["Pb", "1a", 0, 0, 0], ["Se", "1f", 0, 0.5, 0.5], ["Br", "1e", 0.5, 0.5, 0], ["Br", "1g", 0.5, 0, 0.5]], "relaxed_in": "r²SCAN+rVV10", "before_relaxation": {"source": "a calculated one from the Alexandria database", "space_group": "P2/m", "cell": {"a": 8.507, "b": 4.913, "c": 8.513, "beta": 109.81}, "sites": [["Ba", "2m", 0.2247, 0, 0.7409], ["Ba", "2n", 0.2346, 0.5, 0.2491], ["Pb", "1a", 0, 0, 0], ["Se", "1f", 0, 0.5, 0.5], ["Br", "1e", 0.5, 0.5, 0], ["Br", "1g", 0.5, 0, 0.5]]}}, "notes_on_the_results": {"notes": ["The values with spin–orbit coupling rest on a further run, with no atom moved. All the others leave it out. In our tests on six compounds, our DFT code and VASP differed by 0.01 eV per atom on average in the coupling's effect on the formation energy. The coupling's change in the states at the Fermi level is only rough, above all near a band's edge, since its tetrahedra aren't corrected for the bands' curvature. The states vary steeply with energy near the Fermi level, so their average can be far from the density at that level itself.", "Through its 2 Se and 3 Br, Ba1 shares edges with 8 Ba, and corners with 9 Ba (Ba–Se/Br–Ba 87 to 180°). Through its 1 Se and 3 Br, Ba2 shares edges with 5 Ba, and corners with 10 Ba (Ba–Se/Br–Ba 87 to 180°). That count leaves out Pb.", "No lower state came from starting with parallel or opposed spins.", "It has no gap, as the valence and conduction bands overlap, by at least 0.26 eV.", "With spin–orbit coupling it has no gap, as the valence and conduction bands overlap by at least 0.28 eV. Without it there is none, as they overlap by at least 0.26 eV. The two overlaps come from different k-points, so a change in them needn't all be the coupling's."], "on_the_method": {"known_error": "On compounds with a large volume per atom in our tests, it missed measured formation enthalpies by 0.06 eV per atom and volumes by 1.7% on average. Its competing phases and elements may have used any of our builds. Put on one zero, their energies agreed within 0.13 meV per atom in nine of ten, but about one magnetic run in fifty ended in another state."}}, "run_times": {"relaxation_and_ground_state": ["The learned potential PET-MAD, first guess at the structure, which DFT may not use (8 atoms): 9 s on 4 vCPUs (AMD EPYC).", "Our DFT code, r²SCAN+rVV10 single point, 5 runs (8 atoms): from 16 s to 21 s (both of those: 120 k-points, light settings) on 4 vCPUs (Intel Xeon), summing to 95 s.", "Our DFT code, r²SCAN+rVV10 single point, 6 runs (spin-polarised, light settings): from 12 s to 51 s (both of those: 16 atoms, 60 k-points) on 16 vCPUs, summing to 2.2 min.", "Our DFT code, r²SCAN+rVV10 relaxation, 2 runs (8 atoms): 13 s (120 k-points, 7 steps) and 26 s (294 k-points, 4 steps) on 16 vCPUs (Intel Xeon).", "Our DFT code, r²SCAN+rVV10 single point with band energies, 2 runs (8 atoms, 128 k-points): 8 s (bands at 32 k-points) and 14 s (bands at 236 k-points) on 16 vCPUs (Intel Xeon).", "Our DFT code, r²SCAN+rVV10 single point with density of states (8 atoms, 54 k-points, 432-point k-mesh for the density of states): 16 s on 16 vCPUs (Intel Xeon).", "Our DFT code, r²SCAN+rVV10+SOC single point with density of states (8 atoms, 54 k-points, 432-point k-mesh for the density of states): 65 s on 16 vCPUs (Intel Xeon).", "Our DFT code, r²SCAN+rVV10+SOC single point with band energies (8 atoms, 54 k-points, bands at 14 k-points): 25 s on 16 vCPUs (Intel Xeon).", "Together these used 87 vCPU-minutes."]}}